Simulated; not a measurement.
{"formula": "YFe6Ga6", "space_group": "Immm", "property": "surface energy and work function", "of": {"face": "(1 0 1)", "terminations": ["Ga, with Ga at 0.15 Å and 4 Fe at 0.82 Å beneath it as cut", "YFe2Ga2, with Ga at 1.35 Å beneath it as cut"]}, "method": {"name": "r²SCAN on a slab", "program": "dft", "known_error": "In our r²SCAN tests on four faces of Fe and Ni, work functions were 0.25 to 1.0 eV too low, and Fe's mean surface energy matched measurement; other magnets' are untested."}, "notes": ["The slab was started in the crystal's magnetic order, and no other was tried at the face.", "The surface stress is rough: in our test on one face of a metal, it went from 0.8 to 1.9 N/m with the mesh and the thickness.", "The moments are sizes, for each element's outermost atoms, however deep those lie. Each is within a sphere whose radius is about 0.4 of its atom's shortest bond, so a change in that bond at the face changes the value by that alone.", "The cut breaks 18.8 Fe–Ga (2.53 to 2.62 Å), 18.8 Ga–Ga (2.85 to 3.17 Å), 9.4 Fe–Fe (2.49 to 2.50 Å), 9.4 Y–Fe (3.25 to 3.29 Å) and 7.0 Y–Ga (2.98 to 2.99 Å) bonds per nm², for the two new faces together.", "The slab's two sides differ, so its energy and stress are their means, and any pair of numbers is in the order of the terminations.", "The slab is bare and stoichiometric. A learned potential (PET-OMat) chose its cut and starting positions, from which r²SCAN relaxed it, with its middle held. A reconstruction may have been missed, and no other thickness was tried.", "The remaining notes are on the crystal's structure and ground state.", "r²SCAN can give a metal moments that are too large, or that the real one lacks, and can choose the wrong order."], "structure": {"cell": {"a": 5.009, "b": 8.553, "c": 8.627}, "sites": [["Y", "2a", 0, 0, 0], ["Fe", "4h", 0, 0.2579, 0.5], ["Fe", "8k", 0.25, 0.25, 0.25], ["Ga", "4g", 0, 0.3338, 0], ["Ga", "4i", 0, 0, 0.3459], ["Ga", "4j", 0.5, 0, 0.1884]], "relaxed_in": "r²SCAN", "starting_structure": "a calculated one from the Materials Project", "slab": {"atoms": 39, "thickness_A": 13.0, "surface_cell": {"a": 6.57, "b": 6.57, "gamma": 98.8}}}, "values": {"mean_surface_energy_J_per_m2": 1.65, "work_function_eV": [4.41, 3.84], "mean_tensile_surface_stress_averaged_over_directions_N_per_m": 0.5, "outer_atoms_move_out_from_slab_middle_A": [{"Ga": -0.09}, {"Fe": -0.1, "Ga": -0.01, "Y": -0.03}], "moment_within_spheres_of_topmost_atoms_μB": [{"Fe": 2.7}, {"Fe": 2.77}], "their_moment_within_spheres_in_the_crystal_μB": [{"Fe": 2.45}, {"Fe": 2.42}]}, "ground_state": {"method": "r²SCAN", "program": "dft", "energy_above_hull_meV_per_atom": 0, "magnetic_order": "ferromagnetic"}, "notes_on_the_results": {"notes": ["Another cut of this face gives 1.71 J/m², as the mean of its two sides."]}, "run_times": {"this_property": ["The learned potential PET-OMat, first guess at the structure, which DFT may not use (13 atoms): 8 s on 4 vCPUs (Intel Xeon).", "The learned potential PET-OMat, screening and relaxations of candidate slabs, 3 runs (at most 96 atoms): from 61 s (1 face) to 2.5 min (12 faces) on 16 vCPUs, summing to 4.6 min.", "r²SCAN relaxation in a fixed cell, 5 runs (spin-polarised, cell with vacuum): from 2.0 min (26 atoms, 64 k-points, 4 steps) to 9.2 min (78 atoms, 18 k-points, 5 steps) on 16 vCPUs (AMD EPYC), summing to 19 min.", "r²SCAN single point, 10 runs (spin-polarised): from 46 s (13 atoms, 11×11×11 k-mesh) to 13 min (78 atoms, 45 k-points, cell with vacuum) on 16 vCPUs (AMD EPYC), summing to 34 min.", "Together these used 15 vCPU-hours.", "These runs were for 5 cuts of its faces together."]}}